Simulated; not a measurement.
{"formula": "Bi(NO3)3", "space_group": "P2_1/c", "property": "electric field gradients and quadrupole couplings", "method": {"name": "r²SCAN+rVV10", "program": "dft", "known_error": "In our tests on 74 crystals, 83 quadrupole couplings of various elements lay typically 10% from the measured ones, and within 25% four times in five, though small ones can be far off."}, "notes": ["The gradients are for atoms at rest. Vzz is the tensor's principal value of largest size. A coupling is the size of eQVzz/h, for the isotope's tabulated quadrupole moment Q (Stone, IAEA, INDC(NDS)-0833, 2021, and for Bi arXiv:2503.19488). A site's number counts its element's sites in the structure's order. The gradients are calculated with harder PAW data than usual, which can change the gradients at elements other than Bi by about a tenth.", "Spin–orbit coupling is left out, which can move the gradients at and beside Bi. In our tests it moved some heavy elements' by next to nothing, and Bi's in Bi₂Se₃ by over half.", "The remaining notes are on the crystal's structure and ground state.", "Without spin–orbit coupling, a wide gap in r²SCAN+rVV10 of an oxide of Bi is typically within about 10% of the measured edge of absorption.", "With spin–orbit coupling a gap in r²SCAN+rVV10 is usually too narrow, so it needn't be nearer the real one than the gap without."], "caution": "Some of these results are doubtful; see the notes after them.", "structure": {"cell": {"a": 10.906, "b": 6.281, "c": 9.77, "beta": 93.16}, "sites": [["Bi", "4e", 0.2335, 0.1536, 0.2166], ["N", "4e", -0.0018, 0.1324, 0.6581], ["N", "4e", 0.2924, 0.7149, 0.2021], ["N", "4e", 0.3843, 0.2092, 0.9744], ["O", "4e", 0.0399, 0.262, 0.5753], ["O", "4e", 0.0598, 0.0879, 0.7667], ["O", "4e", 0.1046, 0.5497, 0.8688], ["O", "4e", 0.2153, 0.6998, 0.6166], ["O", "4e", 0.2652, 0.217, 0.9596], ["O", "4e", 0.3224, 0.527, 0.1907], ["O", "4e", 0.3385, 0.6715, 0.7975], ["O", "4e", 0.4288, 0.1398, 0.0853], ["O", "4e", 0.4448, 0.2289, 0.3805]], "relaxed_in": "r²SCAN+rVV10", "starting_structure": "a guess, made by putting other elements into another crystal's structure, and relaxing or resizing it with learned potentials"}, "values": {"sites": {"Bi": {"Vzz_1e21_V_per_m2": 11.0, "asymmetry": 0.9, "Vzz_axis": "towards a neighbouring O", "isotope": "209Bi", "quadrupole_coupling_size_MHz": 112, "highest_NQR_line_MHz": 17.4}, "N1": {"Vzz_1e21_V_per_m2": 0.36, "asymmetry": 0.66, "isotope": "14N", "quadrupole_coupling_size_MHz": 0.176, "highest_NQR_line_MHz": 0.161}, "N2": {"Vzz_1e21_V_per_m2": -0.35, "asymmetry": 0.81, "isotope": "14N", "quadrupole_coupling_size_MHz": 0.175, "highest_NQR_line_MHz": 0.166}, "N3": {"Vzz_1e21_V_per_m2": 0.85, "asymmetry": 0.17, "isotope": "14N", "quadrupole_coupling_size_MHz": 0.42, "highest_NQR_line_MHz": 0.332}, "O1": {"Vzz_1e21_V_per_m2": 20.4, "asymmetry": 0.63, "isotope": "17O", "quadrupole_coupling_size_MHz": 12.6, "highest_NQR_line_MHz": 3.56}, "O2": {"Vzz_1e21_V_per_m2": 20.7, "asymmetry": 0.66, "isotope": "17O", "quadrupole_coupling_size_MHz": 12.8, "highest_NQR_line_MHz": 3.59}, "O3": {"Vzz_1e21_V_per_m2": 21.0, "asymmetry": 0.63, "isotope": "17O", "quadrupole_coupling_size_MHz": 13.0, "highest_NQR_line_MHz": 3.66}, "O4": {"Vzz_1e21_V_per_m2": 20.8, "asymmetry": 0.51, "isotope": "17O", "quadrupole_coupling_size_MHz": 12.9, "highest_NQR_line_MHz": 3.69}, "O5": {"Vzz_1e21_V_per_m2": 21.2, "asymmetry": 0.23, "isotope": "17O", "quadrupole_coupling_size_MHz": 13.1, "highest_NQR_line_MHz": 3.89}, "O6": {"Vzz_1e21_V_per_m2": 21.0, "asymmetry": 0.95, "isotope": "17O", "quadrupole_coupling_size_MHz": 13.0, "highest_NQR_line_MHz": 3.46}, "O7": {"Vzz_1e21_V_per_m2": 20.4, "asymmetry": 0.61, "isotope": "17O", "quadrupole_coupling_size_MHz": 12.6, "highest_NQR_line_MHz": 3.56}, "O8": {"Vzz_1e21_V_per_m2": 20.2, "asymmetry": 0.73, "isotope": "17O", "quadrupole_coupling_size_MHz": 12.5, "highest_NQR_line_MHz": 3.45}, "O9": {"Vzz_1e21_V_per_m2": 19.4, "asymmetry": 0.96, "isotope": "17O", "quadrupole_coupling_size_MHz": 12.0, "highest_NQR_line_MHz": 3.2}}}, "ground_state": {"method": "r²SCAN+rVV10", "program": "dft", "energy_above_hull_meV_per_atom": 0, "magnetic_order": "none"}, "notes_on_the_results": {"notes": ["By Löwdin's projections, Bi's p orbital along the axis of Vzz holds 0.45 electrons, and the two across it 0.47 each on average. These counts move charge from anions to cations, so they compare only between sites with like neighbours, and to about 0.03 electron. In our tests an imbalance of under 0.2 electron followed the gradient poorly.", "Where the asymmetry is near 1, Vzz's sign and axis say little.", "The remaining notes are on the crystal's structure and ground state.", "The ground state's band edges weren't searched for again with spin–orbit coupling, so its gap with that may be too wide."]}, "run_times": {"this_property": ["r²SCAN+rVV10 single point with electric field gradients (52 atoms, 60 k-points, 800 eV cutoff): 76 s on 16 vCPUs (AMD EPYC).", "r²SCAN+rVV10 single point (52 atoms, 60 k-points): 47 s on 16 vCPUs (AMD EPYC).", "Together these used 33 vCPU-minutes."]}}